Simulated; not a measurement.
{"formula": "WMoFeB2", "space_group": "Imm2", "property": "surface energy and work function", "of": {"face": "(0 0 1)", "terminations": ["Mo, with W at 0.67 Å beneath it as cut", "FeB2, with W at 1.45 Å beneath it as cut"]}, "method": {"name": "r²SCAN on a slab", "program": "dft", "known_error": "In our r²SCAN tests on four faces of Fe and Ni, work functions were 0.25 to 1.0 eV too low, and Fe's mean surface energy matched measurement; other magnets' are untested."}, "notes": ["The slab was started in the crystal's magnetic order, and no other was tried at the face.", "The surface stress is rough: in our test on one face of a metal, it went from 0.8 to 1.9 N/m with the mesh and the thickness.", "The moments are sizes, for each element's outermost atoms, however deep those lie. Each is within a sphere whose radius is about 0.4 of its atom's shortest bond, so a change in that bond at the face changes the value by that alone.", "The cut breaks 27.6 Mo–B (2.32 Å), 13.8 Mo–Fe (2.73 to 2.74 Å), 13.8 W–B (2.54 to 2.55 Å), 13.8 W–Fe (2.63 Å) and 6.9 W–Mo (2.90 Å) bonds per nm², for the two new faces together.", "The slab's two sides differ, so its energy and stress are their means, and any pair of numbers is in the order of the terminations.", "The slab is bare and stoichiometric. A learned potential (PET-OMat) chose its cut and starting positions, from which r²SCAN relaxed it, with its middle held. A reconstruction may have been missed, and no other thickness was tried.", "The values leave out spin–orbit coupling.", "The remaining notes are on the crystal's structure and ground state.", "r²SCAN puts the magnetic metals Cr, Fe and Co too low in energy beside many of their compounds, so one that has been made can seem unstable, most of all where that element is among its competing phases.", "r²SCAN can give a metal moments that are too large, or that the real one lacks, and can choose the wrong order."], "caution": "The crystal's structure or ground state is in some doubt; see the notes after the results.", "values": {"mean_surface_energy_J_per_m2": 3.45, "work_function_eV": [4.67, 4.58], "mean_tensile_surface_stress_averaged_over_directions_N_per_m": 3.0, "outer_atoms_move_out_from_slab_middle_A": [{"Mo": -0.14}, {"B": -0.17, "Fe": 0.09}], "moment_within_spheres_of_topmost_atoms_μB": [{"Fe": 1.76}, {"Fe": 2.51}], "their_moment_within_spheres_in_the_crystal_μB": [{"Fe": 1.72}, {"Fe": 1.72}]}, "structure": {"cell": {"a": 3.12, "b": 4.643, "c": 7.141}, "sites": [["W", "2a", 0, 0, 0], ["Mo", "2a", 0, 0, 0.4066], ["Fe", "2b", 0, 0.5, 0.204], ["B", "4d", 0, 0.3035, 0.7036]], "relaxed_in": "r²SCAN", "starting_structure": "a calculated one from the Open Quantum Materials Database", "slab": {"atoms": 30, "thickness_A": 10.7, "surface_cell": {"a": 3.12, "b": 9.29, "gamma": 90.0}}}, "ground_state": {"method": "r²SCAN", "program": "dft", "energy_above_hull_meV_per_atom": 26, "magnetic_order": "antiferromagnetic"}, "notes_on_the_results": {"notes": ["Another cut of this face gives 3.53 J/m², as the mean of its two sides.", "The remaining notes are on the crystal's structure and ground state.", "In its magnetic order, a distortion strains the crystal by up to 0.3% and shifts atoms by up to 0.01 Å, which is averaged out in the structure that is given."]}, "run_times": {"this_property": ["The learned potential PET-OMat, first guess at the structure, which DFT may not use (10 atoms): 9 s on 4 vCPUs (Intel Xeon).", "The learned potential PET-OMat, screening and relaxations of candidate slabs, 3 runs (at most 96 atoms): from 45 s (1 face) to 2.9 min (12 faces) on 16 vCPUs (AMD EPYC), summing to 4.6 min.", "r²SCAN relaxation in a fixed cell, 5 runs (spin-polarised, cell with vacuum): from 78 s (20 atoms, 144 k-points, 6 steps) to 5.3 min (40 atoms, 48 k-points, 6 steps) on 16 vCPUs (Intel Xeon), summing to 12 min.", "r²SCAN single point, 9 runs (spin-polarised): from 65 s (30 atoms, 108 k-points, cell with vacuum) to 8.3 min (40 atoms, 108 k-points, cell with vacuum) on 16 vCPUs (Intel Xeon), summing to 28 min.", "Together these used 12 vCPU-hours.", "These runs were for 5 cuts of its faces together."]}}